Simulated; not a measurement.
{"formula": "RbYBe2Cl8", "space_group": "R-3", "property": "relaxed structure and formation energy", "method": {"name": "r²SCAN+rVV10", "program": "dft"}, "notes": ["The hull is built from a list of measured and predicted phases of these elements, in the same method. Most of those were relaxed by a learned potential and then loosely by DFT, which in a few left the potential's cell as it was.", "In our tests the cohesive energies of 22 transition metals missed by 0.4 eV per atom on average, and a compound carries its elements' errors in proportion.", "A label such as Cl1 counts that element's sites, in the structure's order.", "Our list of phases has no other structure of this formula, so none was compared.", "The gap of a halide in r²SCAN+rVV10 is typically 25 to 35% too narrow, by our tests."], "structure": {"cell": {"a": 6.126, "c": 26.789}, "sites": [["Rb", "3a", 0, 0, 0], ["Y", "3b", 0, 0, 0.5], ["Be", "6c", 0, 0, 0.2523], ["Cl", "6c", 0, 0, 0.3243], ["Cl", "18f", -0.0095, 0.3103, 0.2247]], "relaxed_in": "r²SCAN+rVV10", "before_relaxation": {"source": "a calculated one from the Alexandria database", "space_group": "R-3", "cell": {"a": 6.233, "c": 29.612}, "sites": [["Rb", "3a", 0, 0, 0], ["Y", "3b", 0, 0, 0.5], ["Be", "6c", 0, 0, 0.2448], ["Cl", "6c", 0, 0, 0.3105], ["Cl", "18f", 0.0011, 0.3122, 0.2204]]}}, "values": {"formation_energy_eV_per_atom": -2.143, "energy_above_hull_meV_per_atom": 30, "cohesive_energy_eV_per_atom": 4.1, "band_gap_eV": 4.34, "gap_is_direct": false, "least_direct_gap_eV": 4.38, "density_g_per_cm3": 2.72, "volume_Å3_per_atom": 24.19, "magnetic_order": "none", "dimensions_of_bonding": 3, "is_polar": false, "nearest_neighbours_Å": {"Be–Cl": 1.93, "Y–Cl": 2.65, "Rb–Cl": 3.55}, "neighbours": {"Rb": "12 Cl (6 at 3.55 and 6 at 3.57 Å) [RbCl₁₂ cuboctahedron]", "Y": "6 Cl at 2.65 Å [YCl₆ octahedron]", "Be": "4 Cl (1 at 1.93 and 3 at 2.07 Å) [BeCl₄ tetrahedron]", "Cl1": "1 Be at 1.93 Å and 3 Rb at 3.55 Å", "Cl2": "1 Be at 2.07 Å, 1 Y at 2.65 Å and 1 Rb at 3.57 Å"}, "lowest_mixture_of_other_formulas": [{"formula": "RbY2Cl7", "space_group": "Pnma", "share_of_atoms": 0.417, "formation_energy_eV_per_atom": -2.672, "structure_is_from": "the Materials Project"}, {"formula": "BeCl2", "space_group": "I4_1/acd", "share_of_atoms": 0.375, "formation_energy_eV_per_atom": -1.707, "structure_is_from": "the Materials Project"}, {"formula": "RbBeCl3", "space_group": "C2/m", "share_of_atoms": 0.208, "formation_energy_eV_per_atom": -2.015, "structure_is_from": "OQMD"}], "energy_above_that_mixture_meV_per_atom": 30}, "notes_on_the_results": {"notes": ["DFT reaches this structure both by itself and after a learned potential has taken the relaxation's first steps. No distortion of lower symmetry was looked for, except any that an order of spins or orbitals brings, so the crystal may be unstable against one.", "Through its 6 Cl, Y shares corners with 6 Be. Through its 4 Cl, Be shares corners with 3 Y. That count leaves out Rb.", "The formation energy is relative to bcc Rb, hcp Y (ferromagnetic in r²SCAN+rVV10, unlike the real metal; the moments lower that metal by about 40 meV per Y atom), hcp Be and Cl₂ molecules.", "No moments survive from a start with parallel spins.", "The band gap is indirect, from a point near k = (0.31, 0.33, 0.68) to the zone-boundary point k = (0, 0.5, 1). The least direct gap lies at a point near k = (0.64, −0.33, 0.24). Here k is in the reciprocal axes of the conventional cell."], "on_the_method": {"known_error": "On compounds with a large volume per atom in our tests, it missed measured formation enthalpies by 0.06 eV per atom and volumes by 1.7% on average. Its competing phases and elements may have used any of our builds. Put on one zero, their energies agreed within 0.13 meV per atom in nine of ten, but about one magnetic run in fifty ended in another state."}}, "run_times": {"relaxation_and_ground_state": ["The learned potential PET-MAD, first guess at the structure, which DFT may not use (12 atoms): 10 s on 4 vCPUs (AMD EPYC).", "r²SCAN+rVV10 single point, 2 runs (12 atoms, 32 k-points, spin-polarised): 15 to 22 s each on 4 vCPUs (Intel Xeon).", "r²SCAN+rVV10 single point (12 atoms, 196 k-points): 3 s on 16 vCPUs (AMD EPYC).", "r²SCAN+rVV10 relaxation (12 atoms, 32 k-points, 7 steps): 12 s on 16 vCPUs (Intel Xeon).", "r²SCAN+rVV10 relaxation, 2 runs (12 atoms, 25 k-points): 6 s (2 steps) and 24 s (7 steps) on 4 vCPUs (Intel Xeon).", "r²SCAN+rVV10 single point with band energies, 2 runs (12 atoms, 32 k-points, bands at 52 k-points): 8 to 9 s each on 16 vCPUs (Intel Xeon).", "r²SCAN+rVV10 single point with band energies (12 atoms, 32 k-points, bands at 30 k-points): 12 s on 4 vCPUs (Intel Xeon).", "Together these used 14 vCPU-minutes."]}}